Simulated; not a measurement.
{"material": "Ba₀.₅Sr₀.₅Hf₀.₇₅Sn₀.₂₅O₃/Sr₀.₅Pb₀.₅SnO₃ on Ba₀.₅Sr₀.₅Hf₀.₇₅Sn₀.₂₅O₃(001)", "family": "junctions of perovskite oxides", "design": {"substrate": "Ba0.5Sr0.5Hf0.75Sn0.25O3", "face": "001", "first": "Ba0.5Sr0.5Hf0.75Sn0.25O3", "second": "Sr0.5Pb0.5SnO3"}, "junction": "Ba₀.₅Sr₀.₅Hf₀.₇₅Sn₀.₂₅O₃/Sr₀.₅Pb₀.₅SnO₃ on Ba₀.₅Sr₀.₅Hf₀.₇₅Sn₀.₂₅O₃(001)", "structure": "perovskite", "substrate": "Ba₀.₅Sr₀.₅Hf₀.₇₅Sn₀.₂₅O₃", "face": "(001)", "method": {"program": "dft", "version": "0.2.0 for most permittivities and relaxations of superlattices", "settings": "PAW at 520 eV. Each layer is relaxed in r²SCAN as a strained bulk crystal. Its band edges are those of a dielectric-dependent hybrid, which is PBE0 with its share of exact exchange set once to the inverse of the layer's electronic permittivity in r²SCAN. r²SCAN adds the shifts from a finer k-mesh and from spin–orbit coupling. The potentials at the atoms of an r²SCAN superlattice line up the two layers, whose middles are held while the interfaces relax, and the barriers are the mean of its two interfaces'."}, "check_against_measurements": {"summary": "The barrier for holes was compared with five measured junctions (Schafranek et al., 2011; Treske et al., 2015; Baniecki et al., 2017; Kim et al., 2019; Hoffmann et al., 2026), which are too few for a verdict. Two of the five are photoemission values that their authors think 0.3 and 0.4 eV too small, and two more junctions were left out since laboratories disagree. Its mean error was 0.58 eV in a value, more than the measured values' mean size of 0.34 eV, and 0.43 eV in a change between two junctions, which beats predicting no change (0.73 eV) only through one of the five. Two barriers calculated as 1.1 eV were measured as 0.16 and 0.30 eV, and one calculated as −0.54 eV as 0.15 eV. HSE06, which hadn't been chosen beforehand, did better on the same five, with 0.37 eV in a value and 0.16 eV in a change. The barrier for electrons did worse than predicting no change, with a mean error of 1.2 eV on six junctions, whose values were derived from valence offsets and gaps, or from tunnelling fits that their authors call underestimates (Kim et al., 2017 and 2019; Cho et al., 2021). Alloys and the gaps are unchecked.", "properties": {"barrier for holes": {"bar": "missed, with too few cases, an error in a change of 0.43 eV, against a bar of 0.35 and 0.73 for predicting no change, and an error in a value of 0.58 eV, against a bar of 0.17", "least_change_taken_as_resolved": "0.75 eV"}}, "failed": {"barrier for electrons": "an error in a change of 0.83 eV, against a bar of 0.13 and 0.27 for predicting no change"}}, "warnings": "An alloy is one small ordered cell, the interfaces are undoped, and the atoms don't vibrate. Whether a layer could be grown, or would relax its strain, separate or take another structure, is untested. Each bulk layer keeps a centre of inversion, so a ferroelectric is calculated unpolarised. The superlattice's free planes can polarise. In five junctions with a titanate, barring their moves in the plane changed the r²SCAN line-up by up to 0.05 eV. Relaxed in the DFT code's r²SCAN, eleven alloys' lattice constants lay from 0.1% below to 0.8% above the interpolated ones, so an alloy's strains can be out by that much. Two B cations in equal amounts are in rock-salt order, whose gap may be far from a random alloy's. The layers share an AO plane at one interface and a BO₂ plane at the other, and the barriers are the mean of the two. Those planes leave no charge even where the cations' valences differ, so any electron gas is left out.", "definitions": "The barrier for electrons is the second layer's conduction edge less the first's, and that for holes is the first's valence edge less the second's. Of the four methods, the last is the result, and the only one that the check against measurements speaks of. The substrate only sets the lattice in the plane. Strain is positive under tension, against a lattice that in an alloy is interpolated linearly between calculated ones.", "barriers_from_the_first_layer_into_the_second_eV": {"r²SCAN": {"electrons": -2.14, "holes": -0.528}, "HSE06": {"electrons": -2.344, "holes": -0.697}, "dielectric-dependent hybrid": {"electrons": -2.46, "holes": -0.868}, "that hybrid with spin–orbit coupling": {"electrons": -2.433, "holes": -0.872}}, "calculated_alignment": "straddling (type I)", "layers": [{"material": "Ba₀.₅Sr₀.₅Hf₀.₇₅Sn₀.₂₅O₃", "is_an_ordered_model_of_an_alloy": true, "strains_along_the_cell_vectors_in_the_plane_percent": [0.0, 0.0], "principal_strains_in_the_plane_percent": [0.0, 0.0], "strain_along_the_growth_percent": 0.08, "mean_bonds_A": {"Hf–O": 2.078, "Sn–O": 2.066}, "mean_B_O_B_angles_degrees": {"in the plane": 168.8, "across the plane": 165.7}, "electronic_permittivity_r2scan": 4.14, "share_of_exact_exchange": 0.241, "orbitals_of_the_edges_r2scan": {"valence": {"O 2p": 0.998}, "conduction": {"O 2p": 0.012, "Hf 5d": 0.983}}, "gap_eV": {"r²SCAN": 4.754, "HSE06": 5.804, "dielectric-dependent hybrid": 6.477, "that hybrid with spin–orbit coupling": 6.441}, "structure_before_relaxing_A": {"symbols": ["O", "O", "O", "O", "O", "O", "O", "O", "O", "O", "O", "O", "Hf", "Hf", "Hf", "Sn", "Ba", "Sr", "Ba", "Sr"], "cell": [[5.828, 0.0, 0.0], [0.0, 5.828, 0.0], [0.0, 0.0, 8.243]], "positions": [[1.3113, 1.6027, -0.206051], [4.2253, 1.3113, 0.206051], [1.6027, 4.5167, -0.206051], [4.5167, 4.2253, 0.206051], [0.291434, 0.0, 2.06075], [2.622566, 2.914, 2.06075], [1.3113, 1.6027, 4.327551], [4.2253, 1.3113, 3.915449], [1.6027, 4.5167, 4.327551], [4.5167, 4.2253, 3.915449], [-0.291434, 0.0, 6.18225], [3.205434, 2.914, 6.18225], [0.0, 0.0, 0.0], [2.914, 2.914, 0.0], [0.0, 0.0, 4.1215], [2.914, 2.914, 4.1215], [2.914, 0.0, 2.06075], [0.0, 2.914, 2.06075], [2.914, 0.0, 6.18225], [0.0, 2.914, 6.18225]]}, "structure_after_relaxing_A": {"symbols": ["O", "O", "O", "O", "O", "O", "O", "O", "O", "O", "O", "O", "Hf", "Hf", "Hf", "Sn", "Ba", "Sr", "Ba", "Sr"], "cell": [[5.828, 0.0, 0.0], [0.0, 5.828, 0.0], [0.00832, -0.010713, 8.249581]], "positions": [[1.304769, 1.608116, 8.001965], [4.238657, 1.325173, 0.03082], [1.597664, 4.492115, 8.218761], [4.531552, 4.209172, 0.247617], [0.165276, 0.188458, 2.064093], [2.680524, 2.786033, 2.06949], [1.418209, 1.50324, 4.370302], [4.370846, 1.456185, 4.092019], [1.465475, 4.361102, 4.157562], [4.418112, 4.314047, 3.879279], [5.671044, -0.19917, 6.185488], [3.155796, 3.031254, 6.180091], [-0.0, -0.0, 0.0], [2.914, 2.914, 0.0], [0.00416, -0.005356, 4.124791], [2.91816, 2.908644, 4.124791], [2.932184, -0.027147, 2.073371], [0.024834, 2.868583, 2.087887], [2.904137, 0.016435, 6.17621], [-0.016513, 2.948704, 6.161694]]}}, {"material": "Sr₀.₅Pb₀.₅SnO₃", "is_an_ordered_model_of_an_alloy": true, "strains_along_the_cell_vectors_in_the_plane_percent": [1.52, 1.52], "principal_strains_in_the_plane_percent": [1.52, 1.52], "strain_along_the_growth_percent": -1.36, "mean_bonds_A": {"Sn–O": 2.075}, "mean_B_O_B_angles_degrees": {"in the plane": 160.7, "across the plane": 156.5}, "electronic_permittivity_r2scan": 4.76, "share_of_exact_exchange": 0.21, "orbitals_of_the_edges_r2scan": {"valence": {"O 2p": 0.806, "Pb 6s": 0.184}, "conduction": {"O 2s": 0.145, "O 2p": 0.268, "Sn 5s": 0.53, "Sr 5s": 0.016, "Pb 6s": 0.038}}, "gap_eV": {"r²SCAN": 2.086, "HSE06": 2.763, "dielectric-dependent hybrid": 3.148, "that hybrid with spin–orbit coupling": 3.136}, "structure_before_relaxing_A": {"symbols": ["O", "O", "O", "O", "O", "O", "O", "O", "O", "O", "O", "O", "Sn", "Sn", "Sn", "Sn", "Sr", "Pb", "Sr", "Pb"], "cell": [[5.828, 0.0, 0.0], [0.0, 5.828, 0.0], [0.0, 0.0, 8.046061]], "positions": [[1.3113, 1.6027, -0.201152], [4.2253, 1.3113, 0.201152], [1.6027, 4.5167, -0.201152], [4.5167, 4.2253, 0.201152], [0.2914, 0.0, 2.011515], [2.6226, 2.914, 2.011515], [1.3113, 1.6027, 4.224182], [4.2253, 1.3113, 3.821879], [1.6027, 4.5167, 4.224182], [4.5167, 4.2253, 3.821879], [-0.2914, 0.0, 6.034546], [3.2054, 2.914, 6.034546], [0.0, 0.0, 0.0], [2.914, 2.914, 0.0], [0.0, 0.0, 4.023031], [2.914, 2.914, 4.023031], [2.914, 0.0, 2.011515], [0.0, 2.914, 2.011515], [2.914, 0.0, 6.034546], [0.0, 2.914, 6.034546]]}, "structure_after_relaxing_A": {"symbols": ["O", "O", "O", "O", "O", "O", "O", "O", "O", "O", "O", "O", "Sn", "Sn", "Sn", "Sn", "Sr", "Pb", "Sr", "Pb"], "cell": [[5.828, 0.0, 0.0], [0.0, 5.828, 0.0], [0.0, 0.0, 8.008717]], "positions": [[1.371678, 1.541659, 7.683794], [4.242747, 1.332896, 0.305556], [1.585253, 4.495104, 7.703161], [4.456322, 4.286341, 0.324923], [0.425044, 0.040509, 2.002179], [2.512687, 2.979857, 2.002179], [1.371678, 1.541659, 4.329282], [4.242747, 1.332896, 3.698803], [1.585253, 4.495104, 4.309914], [4.456322, 4.286341, 3.679435], [5.402956, -0.040509, 6.006538], [3.315313, 2.848143, 6.006538], [0.0, -0.0, 0.0], [2.914, 2.914, 0.0], [0.0, -0.0, 4.004359], [2.914, 2.914, 4.004359], [2.935677, -0.108781, 2.002179], [-0.100682, 2.843919, 2.002179], [2.892323, 0.108781, 6.006538], [0.100682, 2.984081, 6.006538]]}}], "superlattice": {"thicknesses_A": {"Ba₀.₅Sr₀.₅Hf₀.₇₅Sn₀.₂₅O₃": 22.7, "Sr₀.₅Pb₀.₅SnO₃": 26.0}, "atoms_held": [1, 3, 6, 8, 11, 14, 17, 20, 23, 26, 29, 31, 34, 36, 39, 42, 45, 48, 51, 53, 56, 59, 63, 66, 70, 73, 76, 79, 82, 85, 89, 92, 95, 98, 102, 105, 108, 111, 115, 118], "structure_before_relaxing_A": {"symbols": ["O", "O", "O", "O", "O", "O", "O", "O", "O", "O", "O", "O", "O", "O", "O", "O", "O", "O", "O", "O", "O", "O", "O", "O", "O", "O", "O", "O", "O", "O", "O", "O", "O", "Hf", "Hf", "Hf", "Hf", "Hf", "Hf", "Hf", "Hf", "Sn", "Sn", "Sn", "Ba", "Ba", "Ba", "Sr", "Sr", "Sr", "Ba", "Ba", "Sr", "Sr", "Sr", "O", "O", "O", "O", "O", "O", "O", "O", "O", "O", "O", "O", "O", "O", "O", "O", "O", "O", "O", "O", "O", "O", "O", "O", "O", "O", "O", "O", "O", "O", "O", "O", "O", "O", "O", "O", "O", "O", "O", "Sn", "Sn", "Sn", "Sn", "Sn", "Sn", "Sn", "Sn", "Sn", "Sn", "Sn", "Sn", "Sn", "Sr", "Sr", "Sr", "Pb", "Pb", "Pb", "Sr", "Sr", "Sr", "Sr", "Pb", "Pb", "Pb"], "cell": [[5.828, 0.0, 0.0], [0.0, 5.828, 0.0], [0.02288, -0.029461, 48.714678]], "positions": [[1.319329, 1.589368, 48.467062], [1.304769, 1.608116, 8.001965], [1.313089, 1.597403, 16.251546], [4.246977, 1.31446, 8.280401], [4.255297, 1.303747, 16.529982], [1.612224, 4.473367, 48.683858], [1.597664, 4.492115, 8.218761], [1.605984, 4.481402, 16.468342], [4.539872, 4.198459, 8.497198], [4.548192, 4.187746, 16.746779], [0.165276, 0.188458, 2.064093], [0.173596, 0.177745, 10.313674], [0.181916, 0.167032, 18.563255], [2.680524, 2.786033, 2.06949], [2.688844, 2.77532, 10.319071], [2.697164, 2.764607, 18.568652], [1.418209, 1.50324, 4.370302], [1.426529, 1.492527, 12.619883], [1.434849, 1.481814, 20.869464], [4.370846, 1.456185, 4.092019], [4.379166, 1.445472, 12.3416], [4.387486, 1.434759, 20.591181], [1.465475, 4.361102, 4.157562], [1.473795, 4.350389, 12.407143], [1.482115, 4.339676, 20.656724], [4.418112, 4.314047, 3.879279], [4.426432, 4.303334, 12.12886], [4.434752, 4.292621, 20.378441], [5.671044, 5.62883, 6.185488], [5.679364, 5.618117, 14.435069], [3.155796, 3.031254, 6.180091], [3.164116, 3.020541, 14.429672], [3.172436, 3.009828, 22.679253], [-0.0, -0.0, -0.0], [0.00832, 5.817287, 8.249581], [0.01664, 5.806574, 16.499162], [2.92232, 2.903287, 8.249581], [2.93064, 2.892574, 16.499162], [0.00416, 5.822644, 4.124791], [0.01248, 5.811931, 12.374372], [0.0208, 5.801218, 20.623953], [2.91816, 2.908644, 4.124791], [2.92648, 2.897931, 12.374372], [2.9348, 2.887218, 20.623953], [2.932184, 5.800853, 2.073371], [2.940504, 5.79014, 10.322952], [2.948824, 5.779427, 18.572533], [0.024834, 2.868583, 2.087887], [0.033154, 2.85787, 10.337468], [0.041474, 2.847157, 18.587049], [2.904137, 0.016435, 6.17621], [2.912457, 0.005722, 14.425791], [5.811487, 2.948704, 6.161694], [5.819807, 2.937991, 14.411275], [5.828127, 2.927278, 22.660856], [1.394558, 1.512198, 24.363604], [1.394558, 1.512198, 32.372321], [1.394558, 1.512198, 40.381038], [4.265627, 1.303435, 24.994083], [4.265627, 1.303435, 33.0028], [4.265627, 1.303435, 41.011517], [4.242747, 1.332896, 0.305556], [1.608133, 4.465643, 24.382971], [1.608133, 4.465643, 32.391688], [1.608133, 4.465643, 40.400405], [4.479202, 4.25688, 25.01345], [4.479202, 4.25688, 33.022167], [4.479202, 4.25688, 41.030884], [4.456322, 4.286341, 0.324923], [0.447924, 0.011048, 26.690706], [0.447924, 0.011048, 34.699423], [0.447924, 0.011048, 42.70814], [2.535567, 2.950396, 26.690706], [2.535567, 2.950396, 34.699423], [2.535567, 2.950396, 42.70814], [1.394558, 1.512198, 29.017809], [1.394558, 1.512198, 37.026526], [1.394558, 1.512198, 45.035243], [4.265627, 1.303435, 28.38733], [4.265627, 1.303435, 36.396047], [4.265627, 1.303435, 44.404764], [1.608133, 4.465643, 28.998441], [1.608133, 4.465643, 37.007158], [1.608133, 4.465643, 45.015875], [4.479202, 4.25688, 28.367962], [4.479202, 4.25688, 36.376679], [4.479202, 4.25688, 44.385396], [5.425836, 5.75803, 22.686348], [5.425836, 5.75803, 30.695065], [5.425836, 5.75803, 38.703782], [5.425836, 5.75803, 46.712499], [3.338193, 2.818682, 30.695065], [3.338193, 2.818682, 38.703782], [3.338193, 2.818682, 46.712499], [0.02288, 5.798539, 24.688527], [0.02288, 5.798539, 32.697244], [0.02288, 5.798539, 40.705961], [2.93688, 2.884539, 24.688527], [2.93688, 2.884539, 32.697244], [2.93688, 2.884539, 40.705961], [2.914, 2.914, -0.0], [0.02288, 5.798539, 28.692886], [0.02288, 5.798539, 36.701603], [0.02288, 5.798539, 44.71032], [2.93688, 2.884539, 28.692886], [2.93688, 2.884539, 36.701603], [2.93688, 2.884539, 44.71032], [2.958557, 5.689758, 26.690706], [2.958557, 5.689758, 34.699423], [2.958557, 5.689758, 42.70814], [5.750198, 2.814458, 26.690706], [5.750198, 2.814458, 34.699423], [5.750198, 2.814458, 42.70814], [2.915203, 0.07932, 22.686348], [2.915203, 0.07932, 30.695065], [2.915203, 0.07932, 38.703782], [2.915203, 0.07932, 46.712499], [0.123562, 2.95462, 30.695065], [0.123562, 2.95462, 38.703782], [0.123562, 2.95462, 46.712499]]}, "structure_after_relaxing_A": {"symbols": ["O", "O", "O", "O", "O", "O", "O", "O", "O", "O", "O", "O", "O", "O", "O", "O", "O", "O", "O", "O", "O", "O", "O", "O", "O", "O", "O", "O", "O", "O", "O", "O", "O", "Hf", "Hf", "Hf", "Hf", "Hf", "Hf", "Hf", "Hf", "Sn", "Sn", "Sn", "Ba", "Ba", "Ba", "Sr", "Sr", "Sr", "Ba", "Ba", "Sr", "Sr", "Sr", "O", "O", "O", "O", "O", "O", "O", "O", "O", "O", "O", "O", "O", "O", "O", "O", "O", "O", "O", "O", "O", "O", "O", "O", "O", "O", "O", "O", "O", "O", "O", "O", "O", "O", "O", "O", "O", "O", "O", "Sn", "Sn", "Sn", "Sn", "Sn", "Sn", "Sn", "Sn", "Sn", "Sn", "Sn", "Sn", "Sn", "Sr", "Sr", "Sr", "Pb", "Pb", "Pb", "Sr", "Sr", "Sr", "Sr", "Pb", "Pb", "Pb"], "cell": [[5.828, 0.0, 0.0], [0.0, 5.828, 0.0], [0.02288, -0.029461, 48.714678]], "positions": [[1.443307, 1.506435, 48.487342], [1.304769, 1.608116, 8.001965], [1.323135, 1.583007, 16.254335], [4.246977, 1.31446, 8.280401], [4.275831, 1.325917, 16.578042], [1.623745, 4.453078, 48.54182], [1.597664, 4.492115, 8.218761], [1.591503, 4.467848, 16.427072], [4.539872, 4.198459, 8.497198], [4.530914, 4.199923, 16.747678], [0.225136, 0.104751, 2.069643], [0.173596, 0.177745, 10.313674], [0.233429, 0.117777, 18.574291], [2.578661, 2.855518, 2.072947], [2.688844, 2.77532, 10.319071], [2.635225, 2.829816, 18.57927], [1.411013, 1.503883, 4.36477], [1.426529, 1.492527, 12.619883], [1.414074, 1.526485, 20.90066], [4.364787, 1.456227, 4.027145], [4.379166, 1.445472, 12.3416], [4.330975, 1.368024, 20.479134], [1.461027, 4.359922, 4.237363], [1.473795, 4.350389, 12.407143], [1.599625, 4.445875, 20.836723], [4.411264, 4.31136, 3.890232], [4.426432, 4.303334, 12.12886], [4.532509, 4.21908, 20.356166], [5.651027, 5.65355, 6.187722], [5.679364, 5.618117, 14.435069], [3.17316, 3.005745, 6.180382], [3.164116, 3.020541, 14.429672], [3.338834, 2.884348, 22.658408], [0.003478, -0.009733, 0.013349], [0.00832, 5.817287, 8.249581], [0.019989, 5.79574, 16.505421], [2.92232, 2.903287, 8.249581], [2.919701, 2.89381, 16.503531], [0.004376, 5.811561, 4.126929], [0.01248, 5.811931, 12.374372], [0.027538, 5.816236, 20.641773], [2.908497, 2.912356, 4.126065], [2.92648, 2.897931, 12.374372], [2.954071, 2.896537, 20.631915], [2.923725, 5.805566, 2.073054], [2.940504, 5.79014, 10.322952], [2.955413, 5.764438, 18.589358], [-0.008678, 2.843015, 2.104276], [0.033154, 2.85787, 10.337468], [0.013761, 2.81632, 18.557477], [2.904102, 0.019638, 6.17677], [2.912457, 0.005722, 14.425791], [5.813626, 2.94869, 6.165644], [5.819807, 2.937991, 14.411275], [5.876026, 3.001767, 22.636087], [1.355581, 1.547376, 24.3143], [1.394558, 1.512198, 32.372321], [1.389797, 1.514651, 40.376961], [4.226186, 1.263194, 24.91044], [4.265627, 1.303435, 33.0028], [4.261642, 1.295576, 41.009931], [4.32953, 1.407108, 0.221968], [1.630567, 4.488654, 24.365824], [1.608133, 4.465643, 32.391688], [1.61384, 4.468086, 40.404199], [4.531249, 4.197667, 24.96309], [4.479202, 4.25688, 33.022167], [4.485521, 4.249668, 41.032902], [4.487539, 4.272119, 0.314337], [0.439269, -0.02032, 26.675138], [0.447924, 0.011048, 34.699423], [0.44919, 0.032361, 42.703924], [2.541881, 2.953452, 26.669535], [2.535567, 2.950396, 34.699423], [2.537026, 2.940783, 42.70777], [1.385222, 1.515689, 29.007773], [1.394558, 1.512198, 37.026526], [1.38147, 1.527367, 45.045752], [4.244739, 1.28272, 28.380298], [4.265627, 1.303435, 36.396047], [4.254093, 1.289169, 44.425222], [1.607953, 4.46489, 28.981809], [1.608133, 4.465643, 37.007158], [1.644307, 4.495096, 44.996939], [4.486548, 4.244759, 28.35099], [4.479202, 4.25688, 36.376679], [4.502307, 4.232446, 44.38849], [5.489748, 5.694293, 22.670921], [5.427641, 5.744088, 30.689485], [5.425836, 5.75803, 38.703782], [5.484317, 5.795099, 46.696429], [3.333615, 2.822278, 30.688037], [3.338193, 2.818682, 38.703782], [3.337946, 2.849146, 46.713429], [0.031979, 5.805942, 24.670847], [0.02288, 5.798539, 32.697244], [0.023656, 5.794314, 40.702908], [2.918572, 2.88133, 24.655493], [2.93688, 2.884539, 32.697244], [2.937624, 2.881875, 40.706046], [2.945165, 2.923968, 0.032095], [0.018965, 5.803804, 28.68254], [0.02288, 5.798539, 36.701603], [0.030194, 5.781553, 44.70042], [2.935817, 2.878208, 28.679625], [2.93688, 2.884539, 36.701603], [2.932964, 2.885781, 44.712441], [2.961611, 5.67306, 26.659238], [2.958557, 5.689758, 34.699423], [2.962635, 5.681331, 42.712496], [5.758368, 2.854798, 26.668716], [5.750198, 2.814458, 34.699423], [5.752339, 2.787881, 42.705164], [2.924747, 0.086295, 22.664014], [2.911689, 0.078975, 30.685239], [2.915203, 0.07932, 38.703782], [2.931309, 0.071763, 46.712412], [0.124476, 2.96739, 30.689508], [0.123562, 2.95462, 38.703782], [0.080107, 2.864278, 46.730605]]}}, "run_times": ["r²SCAN relaxation of a strained layer in the DFT code, 4 runs (20 atoms): 66 to 85 s each on 16 vCPUs (AMD EPYC, Intel Xeon).", "r²SCAN bands and permittivity of a strained layer in the DFT code, 2 runs (20 atoms): 139 to 176 s each on 16 vCPUs (AMD EPYC, Intel Xeon).", "r²SCAN, HSE06, dielectric-dependent hybrid and spin–orbit levels of a strained layer in the DFT code, 2 runs (20 atoms): 256 to 274 s each on 16 vCPUs (AMD EPYC, Intel Xeon).", "r²SCAN relaxation of the superlattice (120 atoms): 485 s on 16 vCPUs (Intel Xeon)."]}